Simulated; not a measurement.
{"series": "Guests making the same hops into vacancies of amorphous Cu₅₀Ta₅₀, in which only the guest changes", "guest": "Bi", "host": "amorphous Cu₅₀Ta₅₀", "what": "One Bi atom on a site of Cu or Ta, hopping into a vacancy of that site's element beside it. A real glass needn't diffuse by vacancies, which can close up, above all when it's warm.", "method": "Plane-wave PAW DFT in our DFT code, in neutral cells at the host's own lattice, with a Gaussian smearing of 0.1 eV and no vibrational terms. r²SCAN relaxed the atoms to about 0.025 eV/Å, and ran climbing-image elastic bands to 0.06, at the one k-point (¼, ¼, ¼) and without the program's default test that a top has only one unstable direction. Its energies are single points with a search for lower electronic states, on a shifted 2×2×2 mesh, with a smooth cutoff centred on 510 eV, and are extrapolated to no smearing. PBEsol and RPBE have the same structures, scaled to the host's volume in that functional, with no relaxation or search of their own, so a very low barrier can come out negative. They start from r²SCAN's state, or for a foreign guest from V to Ni afresh, with a moment on it.", "search": "The learned potential PET-MAD-S 1.6 tried 24 random vacancies, each with up to three of its nearest like atoms. 12 stayed open at both ends of a hop with a barrier, and each took its easiest such hop. r²SCAN ran 10 of them for the host's own atom, and these are among those that it confirmed. So they aren't a fair sample of all its sites, and probably favour that atom over a guest. A guest starts from that atom's band. The potential also relaxed three bowed paths for it, and r²SCAN ran the lowest that went another way, if that was about as low. Other neighbours' hops, and the vacancy's way back round the guest, weren't tried.", "definitions": "The substitution energy is that of exchanging a host atom for the guest, with both elements as reservoirs. It and the binding count from any lower state to which the host relaxed once its atom was put back (host_settled_by_eV). A vacancy's formation energy is against its own element too. The binding is positive where the guest makes the vacancy cheaper to form. The barrier is the path's top over its start. The activation over the host's own atom is the guest's barrier, less that atom's on the same hop and less the binding. An element's reference is its crystal, relaxed in each functional: rhombohedral Bi; face-centred cubic Cu; body-centred cubic Ta. A rate is (kT/h) exp(−barrier/kT), with that prefactor assumed, for a guest that is already at the start. It ignores the hop back, and so is no rate of diffusion. Neighbours lie within 0.45 Å of the sum of the two covalent radii. Charges and volumes are Bader's, and are null where the program warned of unstable basins at or beside the guest, and for Be, whose charges proved erratic. Moments are Hirshfeld's, and in a host that is otherwise no magnet a small one on the cell alone may be an artefact. atoms_near lists those within 3.6 Å of the guest, by their x, y and z from it in Å. band is at the one k-point, and gives each image's distance of the guest from its start in Å, and its energy in eV. Of the other bands, an unfinished one was usually stopped as too high, so its top is no saddle, and one to no well ends under 0.05 eV below its top. band's_warnings are the program's own codes. estimated_change_at_a_relaxed_volume_eV comes from the pressures and the bulk modulus, and isn't included in any value.", "lab_check": "This missed its check. In 14 cases in glasses of metals alone, changes between guests in the main method's mean activation over the host's own atom were set against those in measured activation energies of diffusion (Hahn et al., 1987; Dörner and Mehrer, 1991; Sharma et al., 1994; Faupel et al., 2003). They were off by a mean of 0.28 eV, or 99% of their measured size, and 3 of the 6 over 0.3 eV had the right sign. No barrier, binding, substitution energy or vacancy's energy was checked by itself.", "known_errors": "Sites differ, and one guest's barriers in one host scatter by a median 60% of their mean. A missed path leaves a barrier too high. Twice as many bowed paths from another seed moved 48 barriers by a mean of 0.000 eV (0.0% of their mean size). Going from the one k-point to the mesh moved 1309 barriers of voids and vacancies by a mean of 0.05 eV (5% of their mean size), and a 3×3×3 mesh then moved 16 voids' barriers by a mean of 0.02 eV (1% of their mean size). VASP's r²SCAN, on the same structures, differed from 23 barriers by a mean of 0.005 eV (0.5% of their mean size). The test of a top's order left 13 voids' barriers unchanged, 12 of them in metallic glasses. Three more, in trial cells of nitrides, gave no comparison, as the repeat found a lower start. No larger cell was tried.", "the_host": {"cells": "3 periodic cells with no surface, chosen from four or five for a low energy and no strong Bragg peak, though so small a cell can be partly ordered or demixed. Learned potentials quenched them from the melt (NEP89, under 1 GPa, at about 2 K/ps; PET-MAD-S 1.6 at about 50 K/ps). The learned PET-MAD-S 1.6 annealed each briefly and kept whichever of 550 or more local disturbances, swaps of unlike atoms among them, lowered it, and r²SCAN relaxed it to about zero stress. Such a glass can still settle further, and a deposited film can be more porous, less pure or crystalline.", "atoms_in_a_cell": {"Cu": 50, "Ta": 50}, "in_r²SCAN_without_spin": {"density_g_cm3": 13.54, "one_cell's_rough_bulk_modulus_GPa": 190, "states_at_the_Fermi_level_per_eV_and_atom": 0.66}}, "over_the_hops": {"on_Cu_sites": {"substitution_energy_eV": {"count": 2, "mean": {"r²SCAN": 1.55, "PBEsol": 1.42, "RPBE": 1.53}, "r²SCAN's_range": [1.44, 1.66], "r²SCAN's_standard_error": 0.11, "methods'_agreement_beyond_0.05_eV": {"on_each_member's_sign": {"agree": 2, "disagree": 0}, "on_each_pair's_order": {"agree": 1, "disagree": 0}}}, "binding_to_the_vacancy_eV": {"count": 1, "mean": {"r²SCAN": 0.16, "PBEsol": 0.13, "RPBE": 0.12}, "methods'_agreement_beyond_0.05_eV": {"on_each_member's_sign": {"agree": 1, "disagree": 0}}}, "barrier_eV": {"count": 1, "mean": {"r²SCAN": 0.91, "PBEsol": 0.86, "RPBE": 0.79}, "methods'_agreement_beyond_0.05_eV": {"on_each_member's_sign": {"agree": 1, "disagree": 0}}}, "activation_over_the_host's_own_atom_eV": {"count": 1, "mean": {"r²SCAN": -0.38, "PBEsol": -0.36, "RPBE": -0.29}, "methods'_agreement_beyond_0.05_eV": {"on_each_member's_sign": {"agree": 1, "disagree": 0}}}}, "on_Ta_sites": {"substitution_energy_eV": {"count": 2, "mean": {"r²SCAN": 1.29, "PBEsol": 1.15, "RPBE": 1.28}, "r²SCAN's_range": [0.9, 1.67], "r²SCAN's_standard_error": 0.38, "methods'_agreement_beyond_0.05_eV": {"on_each_member's_sign": {"agree": 2, "disagree": 0}, "on_each_pair's_order": {"agree": 1, "disagree": 0}}}, "binding_to_the_vacancy_eV": {"count": 2, "mean": {"r²SCAN": 0.64, "PBEsol": 0.66, "RPBE": 0.65}, "r²SCAN's_range": [0.38, 0.9], "r²SCAN's_standard_error": 0.26, "methods'_agreement_beyond_0.05_eV": {"on_each_member's_sign": {"agree": 2, "disagree": 0}, "on_each_pair's_order": {"agree": 1, "disagree": 0}}}, "barrier_eV": {"count": 2, "mean": {"r²SCAN": 0.21, "PBEsol": 0.15, "RPBE": 0.19}, "r²SCAN's_range": [0.16, 0.27], "r²SCAN's_standard_error": 0.05, "methods'_agreement_beyond_0.05_eV": {"on_each_member's_sign": {"agree": 2, "disagree": 0}, "on_each_pair's_order": {"agree": 0, "disagree": 0, "too_close_to_tell": 1}}}, "activation_over_the_host's_own_atom_eV": {"count": 2, "mean": {"r²SCAN": -0.85, "PBEsol": -0.89, "RPBE": -0.86}, "r²SCAN's_range": [-1.26, -0.44], "r²SCAN's_standard_error": 0.41, "methods'_agreement_beyond_0.05_eV": {"on_each_member's_sign": {"agree": 2, "disagree": 0}, "on_each_pair's_order": {"agree": 1, "disagree": 0}}}}}, "hops": [{"hop": 1, "cell": 1, "between_sites_of": "Cu", "no_barrier": "From both sites the guest relaxed to within 1 Å of one place, so it makes no hop between them.", "no_binding": "The guest's places with and without the vacancy are 1.8 Å apart, so the difference between two sites would count as binding.", "doubts": ["At the start, the guest lies over 1 Å from its place in the hop of the host's own atom."], "substitution_energy_eV": {"r²SCAN": 1.44, "PBEsol": 1.33, "RPBE": 1.44}, "barrier_of_the_host's_own_atom_eV": {"r²SCAN": 0.41, "PBEsol": 0.36, "RPBE": 0.22}, "vacancy's_formation_energy_with_no_guest_eV": {"r²SCAN": 1.81, "PBEsol": 1.83, "RPBE": 1.63}, "in_r²SCAN": {"with_no_vacancy": {"distance_from_the_site_Å": 0.2, "neighbours": {"Cu": {"count": 5, "shortest_Å": 2.57, "mean_Å": 2.74}, "Ta": {"count": 8, "shortest_Å": 2.85, "mean_Å": 3.06}}, "charge_e": -0.55, "volume_Å³": 22.3, "moment_μB": 0.0}, "at_the_start": {"neighbours": {"Ta": {"count": 10, "shortest_Å": 2.78, "mean_Å": 3.04}}, "charge_e": -0.87, "volume_Å³": 25.6, "moment_μB": 0.0, "atoms_near": "Ta 2.18 -0.53 1.64; Ta -2.46 1.38 -0.02; Ta -1.00 -0.58 -2.69; Ta 2.12 -0.36 -1.99; Ta -2.40 -1.71 -0.54; Ta 0.71 -2.80 -0.77; Ta -0.57 2.35 1.87; Ta -1.96 -0.20 2.46; Ta -0.19 -2.39 2.06; Cu -0.70 2.13 -2.37"}}}, {"hop": 2, "cell": 1, "between_sites_of": "Ta", "barrier_eV": {"r²SCAN": 0.27, "PBEsol": 0.17, "RPBE": 0.18}, "end_over_start_eV": {"r²SCAN": 0.08, "PBEsol": 0.03, "RPBE": 0.07}, "substitution_energy_eV": {"r²SCAN": 1.67, "PBEsol": 1.5, "RPBE": 1.62}, "binding_to_the_vacancy_eV": {"r²SCAN": 0.9, "PBEsol": 0.89, "RPBE": 0.87}, "activation_over_the_host's_own_atom_eV": {"r²SCAN": -1.26, "PBEsol": -1.29, "RPBE": -1.3}, "barrier_of_the_host's_own_atom_eV": {"r²SCAN": 0.62, "PBEsol": 0.58, "RPBE": 0.61}, "vacancy's_formation_energy_with_no_guest_eV": {"r²SCAN": 2.24, "PBEsol": 2.27, "RPBE": 2.0}, "log10_of_the_hop's_rate_per_s": {"100 °C": {"r²SCAN": 9.3, "PBEsol": 10.5, "RPBE": 10.5, "spread": 1.2}, "400 °C": {"r²SCAN": 11.2, "PBEsol": 11.8, "RPBE": 11.8, "spread": 0.6}}, "in_r²SCAN": {"with_no_vacancy": {"distance_from_the_site_Å": 0.1, "neighbours": {"Cu": {"count": 4, "shortest_Å": 2.72, "mean_Å": 2.8}, "Ta": {"count": 10, "shortest_Å": 2.72, "mean_Å": 3.1}}, "charge_e": -0.49, "volume_Å³": 22.1, "moment_μB": 0.0}, "at_the_start": {"neighbours": {"Cu": {"count": 4, "shortest_Å": 2.69, "mean_Å": 2.76}, "Ta": {"count": 9, "shortest_Å": 3.0, "mean_Å": 3.24}}, "charge_e": -0.21, "volume_Å³": 24.3, "moment_μB": 0.0, "atoms_near": "Cu 1.11 -1.90 1.54; Cu -0.05 -0.57 -2.67; Cu -0.88 -0.60 2.54; Cu 0.07 1.79 -2.22; Ta 1.55 2.55 0.24; Ta 2.01 -2.08 -1.06; Ta -2.88 0.73 0.82; Ta -2.46 0.65 -1.80; Ta -1.26 3.02 -0.07; Ta -0.61 2.16 2.40; Ta 1.64 0.46 2.82; Ta 2.66 0.83 -2.07; Ta 3.52 0.30 0.67"}, "at_the_top": {"neighbours": {"Cu": {"count": 4, "shortest_Å": 2.61, "mean_Å": 2.8}, "Ta": {"count": 5, "shortest_Å": 2.95, "mean_Å": 3.18}}, "charge_e": 0.0, "volume_Å³": 24.0, "moment_μB": 0.0, "atoms_near": "Cu 0.55 0.14 -2.55; Cu 1.69 -1.18 1.72; Cu -0.32 0.11 2.69; Ta -2.37 1.44 0.99; Ta -1.98 1.44 -1.68; Ta 2.57 -1.34 -0.85; Cu 0.61 2.42 -1.96; Ta 0.47 -3.32 0.22; Cu -0.48 -2.31 2.47; Cu -1.64 -2.84 -1.30; Cu -2.55 -0.83 2.33; Ta -3.39 -0.99 -0.70"}, "moving_most_across_the_top": "the guest", "at_the_end": {"neighbours": {"Cu": {"count": 6, "shortest_Å": 2.66, "mean_Å": 2.93}, "Ta": {"count": 7, "shortest_Å": 2.96, "mean_Å": 3.16}}, "charge_e": -0.15, "volume_Å³": 23.7, "moment_μB": 0.0}, "jump_Å": 1.69, "neighbours_left_behind": 7, "other_atoms_that_moved_over_1_Å": [], "band": [[0.0, 0.0], [0.2, 0.04], [0.5, 0.15], [0.9, 0.24], [1.2, 0.17], [1.5, 0.08], [1.7, 0.03]], "moved_with_spin": false, "rise_in_the_cell's_pressure_from_start_to_top_GPa": -0.08, "estimated_change_at_a_relaxed_volume_eV": {"barrier": 0.0}}}, {"hop": 3, "cell": 2, "between_sites_of": "Ta", "doubts": ["Some of these results are doubtful; see the notes after them."], "barrier_eV": {"r²SCAN": 0.16, "PBEsol": 0.13, "RPBE": 0.2}, "end_over_start_eV": {"r²SCAN": 0.13, "PBEsol": 0.14, "RPBE": 0.18}, "substitution_energy_eV": {"r²SCAN": 0.9, "PBEsol": 0.8, "RPBE": 0.93}, "binding_to_the_vacancy_eV": {"r²SCAN": 0.38, "PBEsol": 0.43, "RPBE": 0.42}, "activation_over_the_host's_own_atom_eV": {"r²SCAN": -0.44, "PBEsol": -0.48, "RPBE": -0.42}, "barrier_of_the_host's_own_atom_eV": {"r²SCAN": 0.22, "PBEsol": 0.18, "RPBE": 0.2}, "vacancy's_formation_energy_with_no_guest_eV": {"r²SCAN": 2.41, "PBEsol": 2.34, "RPBE": 2.19}, "log10_of_the_hop's_rate_per_s": {"100 °C": {"r²SCAN": 10.7, "PBEsol": 11.1, "RPBE": 10.2, "spread": 0.9}, "400 °C": {"r²SCAN": 11.9, "PBEsol": 12.1, "RPBE": 11.6, "spread": 0.5}}, "in_r²SCAN": {"with_no_vacancy": {"distance_from_the_site_Å": 0.1, "neighbours": {"Cu": {"count": 6, "shortest_Å": 2.56, "mean_Å": 2.85}, "Ta": {"count": 7, "shortest_Å": 2.85, "mean_Å": 3.05}}, "charge_e": -0.46, "volume_Å³": 22.5, "moment_μB": 0.0}, "at_the_start": {"neighbours": {"Cu": {"count": 5, "shortest_Å": 2.61, "mean_Å": 2.76}, "Ta": {"count": 5, "shortest_Å": 2.9, "mean_Å": 2.99}}, "charge_e": -0.26, "volume_Å³": 23.4, "moment_μB": 0.0, "atoms_near": "Cu 1.01 -1.40 1.95; Cu 0.93 1.18 2.22; Cu -1.89 1.85 -0.72; Cu -1.38 1.95 1.63; Ta -1.99 -0.53 -2.04; Cu 2.41 0.84 -1.38; Ta -0.30 -2.88 -0.28; Ta 0.76 -1.35 -2.60; Ta 0.80 2.93 -0.11; Ta 0.26 1.54 -2.65; Cu 3.19 -0.82 0.85; Cu 2.99 1.66 0.91"}, "at_the_top": {"neighbours": {"Cu": {"count": 4, "shortest_Å": 2.61, "mean_Å": 2.67}, "Ta": {"count": 7, "shortest_Å": 2.86, "mean_Å": 3.21}}, "charge_e": -0.21, "volume_Å³": 23.8, "moment_μB": 0.0, "atoms_near": "Cu 1.92 -1.20 1.30; Cu -0.47 2.36 1.06; Cu -1.00 2.10 -1.30; Cu 1.77 1.36 1.62; Ta -1.10 -0.34 -2.62; Ta 0.56 -2.75 -0.87; Ta -2.30 -1.92 -0.49; Ta -0.64 -2.39 1.89; Ta -3.25 0.89 -0.29; Ta 1.65 3.07 -0.66; Ta 1.62 -1.12 -3.01"}, "moving_most_across_the_top": "the guest", "at_the_end": {"neighbours": {"Cu": {"count": 4, "shortest_Å": 2.56, "mean_Å": 2.7}, "Ta": {"count": 7, "shortest_Å": 2.9, "mean_Å": 3.12}}, "charge_e": -0.24, "volume_Å³": 23.3, "moment_μB": 0.0}, "jump_Å": 1.69, "neighbours_left_behind": 4, "other_atoms_that_moved_over_1_Å": [], "band": [[0.0, 0.0], [0.3, 0.03], [0.8, 0.14], [1.0, 0.15], [1.2, 0.15], [1.5, 0.08], [1.7, 0.06]], "moved_with_spin": false, "rise_in_the_cell's_pressure_from_start_to_top_GPa": -0.07, "estimated_change_at_a_relaxed_volume_eV": {"barrier": 0.0}}, "notes_on_the_results": {"doubts": ["The end lies under 0.05 eV below the top, on the band or in the single points, so the guest may fall straight back."]}}, {"hop": 4, "cell": 3, "between_sites_of": "Cu", "barrier_eV": {"r²SCAN": 0.91, "PBEsol": 0.86, "RPBE": 0.79}, "end_over_start_eV": {"r²SCAN": 0.43, "PBEsol": 0.42, "RPBE": 0.22}, "substitution_energy_eV": {"r²SCAN": 1.66, "PBEsol": 1.51, "RPBE": 1.62}, "binding_to_the_vacancy_eV": {"r²SCAN": 0.16, "PBEsol": 0.13, "RPBE": 0.12}, "activation_over_the_host's_own_atom_eV": {"r²SCAN": -0.38, "PBEsol": -0.36, "RPBE": -0.29}, "barrier_of_the_host's_own_atom_eV": {"r²SCAN": 1.14, "PBEsol": 1.1, "RPBE": 0.97}, "vacancy's_formation_energy_with_no_guest_eV": {"r²SCAN": 0.45, "PBEsol": 0.48, "RPBE": 0.47}, "log10_of_the_hop's_rate_per_s": {"100 °C": {"r²SCAN": 0.6, "PBEsol": 1.2, "RPBE": 2.2, "spread": 1.6}, "400 °C": {"r²SCAN": 6.4, "PBEsol": 6.7, "RPBE": 7.2, "spread": 0.8}}, "in_r²SCAN": {"with_no_vacancy": {"distance_from_the_site_Å": 0.4, "neighbours": {"Cu": {"count": 7, "shortest_Å": 2.58, "mean_Å": 2.88}, "Ta": {"count": 6, "shortest_Å": 2.77, "mean_Å": 2.97}}, "charge_e": -0.44, "volume_Å³": 21.4, "moment_μB": 0.0}, "at_the_start": {"neighbours": {"Cu": {"count": 6, "shortest_Å": 2.57, "mean_Å": 2.8}, "Ta": {"count": 6, "shortest_Å": 2.78, "mean_Å": 2.97}}, "charge_e": -0.51, "volume_Å³": 21.8, "moment_μB": 0.0, "atoms_near": "Cu -0.62 0.43 -2.46; Cu 1.58 1.38 1.51; Cu -1.05 -2.32 0.85; Cu 1.59 1.92 -1.03; Ta 1.88 -1.63 1.23; Ta -2.72 -0.27 -0.71; Ta -1.77 0.28 2.23; Ta 1.52 -1.18 -2.15; Ta -0.92 2.70 -0.77; Cu -0.99 -2.45 -1.65; Cu 0.62 -0.35 3.06; Cu -2.66 2.07 0.90; Ta 3.51 0.14 -0.22"}, "at_the_top": {"neighbours": {"Cu": {"count": 3, "shortest_Å": 2.49, "mean_Å": 2.6}, "Ta": {"count": 8, "shortest_Å": 2.79, "mean_Å": 3.17}}, "charge_e": -0.45, "volume_Å³": 23.2, "moment_μB": 0.0, "atoms_near": "Cu -1.70 -0.57 1.72; Cu -2.11 -0.57 -1.19; Ta 1.33 1.48 -1.95; Ta 1.26 0.46 2.47; Cu -0.97 2.33 -1.26; Ta 2.80 -0.57 -0.07; Ta 0.24 -2.77 1.27; Ta 0.16 -2.50 -2.01; Cu -0.63 0.22 -3.20; Ta -3.02 1.60 0.15; Ta -1.41 1.86 2.72"}, "moving_most_across_the_top": "the guest", "at_the_end": {"neighbours": {"Cu": {"count": 4, "shortest_Å": 2.53, "mean_Å": 2.83}, "Ta": {"count": 6, "shortest_Å": 2.8, "mean_Å": 2.88}}, "charge_e": -0.6, "volume_Å³": 23.2, "moment_μB": 0.0}, "jump_Å": 3.07, "neighbours_left_behind": 8, "other_atoms_that_moved_over_1_Å": ["Ta 1.0"], "band": [[0.0, 0.0], [0.2, 0.18], [0.4, 0.49], [0.8, 0.75], [1.3, 0.76], [2.1, 0.89], [2.7, 0.72], [3.1, 0.56]], "moved_with_spin": false, "rise_in_the_cell's_pressure_from_start_to_top_GPa": 0.32, "estimated_change_at_a_relaxed_volume_eV": {"barrier": -0.01}}}], "run_times": ["r²SCAN relaxations and elastic bands in our DFT code, for a hop into a vacancy, 3 runs (99 atoms): 32 to 36 s each on one H200.", "searches for lower electronic states, and single points in r²SCAN, PBEsol and RPBE, in our DFT code, 6 runs (99 to 100 atoms): 49 to 163 s each on one H200.", "a search for paths on the learned potential PET-MAD-S 1.6, 4 runs (99 atoms): 60 to 825 s each on 4 vCPUs (AMD EPYC, Intel Xeon).", "r²SCAN relaxations and elastic bands in our DFT code, for a hop into a vacancy, 5 runs (99 atoms): 19 to 48 s each on one H100.", "searches for lower electronic states, and single points in r²SCAN, PBEsol and RPBE, in our DFT code, 9 runs (99 to 100 atoms): 54 to 180 s each on one H100.", "r²SCAN relaxations in our DFT code, of a guest on the host's site, 4 runs (100 atoms): 237 to 363 s each on 8 vCPUs (AMD EPYC 9755).", "r²SCAN relaxation of an element's crystal in our DFT code, 3 runs (1 to 2 atoms): 9 to 18 s each on 8 vCPUs (AMD EPYC).", "PBEsol relaxation of an element's crystal in our DFT code, 3 runs (1 to 2 atoms): 7 to 12 s each on 8 vCPUs (AMD EPYC).", "RPBE relaxation of an element's crystal in our DFT code, 3 runs (1 to 2 atoms): 8 to 13 s each on 8 vCPUs (AMD EPYC)."]}